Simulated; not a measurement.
{"formula": "Ge3Si13", "space_group": "P1", "property": "refractive index and optical absorption", "method": {"name": "r²SCAN by independent particles, moved to HSE06's gap, without excitons, local fields, phonons or spin–orbit coupling", "program": "dft", "known_error": "In our tests on 54 crystals with direct gaps over 1.2 eV, it missed the refractive index measured below the gap by 3% on average, while Abbe numbers were about a quarter too high, and absorption near the edge was often only half the measured."}, "notes": ["The onsets share the error of HSE06's gap. In our tests on 150 semiconductors to which it gave 1 to 4 eV, HSE06 missed the measured gap by 0.3 eV on average, and was up to about 1 eV too narrow in ionic ones.", "Coordinates of k are in the reciprocal axes of the conventional cell."], "caution": "Some of these results are doubtful; see the notes after them.", "structure": {"cell": {"a": 6.714, "b": 10.254, "c": 10.255, "alpha": 81.78, "beta": 70.9, "gamma": 83.74}, "sites": [["Ge", "1a", 0, 0, 0], ["Ge", "1a", 0.0008, 0.3736, 0.8759], ["Ge", "1a", 0.3724, 0.6059, 0.046], ["Ge", "1a", 0.5001, 0.8155, 0.062], ["Ge", "1a", 0.8728, 0.6736, 0.3581], ["Ge", "1a", 0.8739, 0.5506, 0.7305], ["Si", "1a", 0.0004, 0.2499, 0.2506], ["Si", "1a", -0.0003, 0.8787, 0.3754], ["Si", "1a", 0.0002, 0.755, 0.7478], ["Si", "1a", 0.0025, 0.498, 0.4966], ["Si", "1a", 0.3723, 0.8614, 0.2995], ["Si", "1a", 0.3725, 0.7369, 0.6708], ["Si", "1a", 0.3736, 0.1109, 0.5464], ["Si", "1a", 0.3746, 0.2329, 0.1717], ["Si", "1a", 0.3747, 0.4839, 0.4215], ["Si", "1a", 0.378, 0.9884, 0.9176], ["Si", "1a", 0.3794, 0.3597, 0.7941], ["Si", "1a", 0.4931, 0.6882, 0.4384], ["Si", "1a", 0.4962, 0.5636, 0.8082], ["Si", "1a", 0.499, 0.0631, 0.3134], ["Si", "1a", 0.5004, 0.1896, 0.9363], ["Si", "1a", 0.5008, 0.3127, 0.5613], ["Si", "1a", 0.5001, 0.4338, 0.1894], ["Si", "1a", 0.5002, 0.9393, 0.6854], ["Si", "1a", 0.8718, 0.1713, 0.857], ["Si", "1a", 0.8725, 0.0487, 0.2369], ["Si", "1a", 0.8722, 0.4203, 0.1126], ["Si", "1a", 0.8739, 0.9249, 0.6084], ["Si", "1a", 0.8748, 0.2968, 0.4835], ["Si", "1a", 0.8776, 0.7947, 0.982], ["Si", "1a", 0.9948, 0.6234, 0.1228], ["Si", "1a", 0.9994, 0.1264, 0.6239]], "relaxed_in": "r²SCAN", "starting_structure": "a calculated one from the Open Quantum Materials Database"}, "values": {"refractive_index_at_long_wavelengths": 3.39, "electronic_permittivity": 11.5, "refractive_index_at_589_nm": 3.86, "birefringence_at_long_wavelengths": 0.003, "birefringence_at_589_nm": 0.005, "abbe_number": null, "onset_of_direct_absorption_at_1_per_μm_eV": 2.61, "onset_above_band_gap_eV": 1.51, "onset_of_direct_absorption_at_10_per_μm_eV": 3.09, "direct_absorption_at_589_nm_per_μm": 0.27, "efficiency_of_an_ideal_solar_cell_0.5_μm_thick_by_direct_absorption_percent": 6.0}, "ground_state": {"method": "r²SCAN", "program": "dft", "energy_above_hull_meV_per_atom": 5, "magnetic_order": "none"}, "notes_on_the_results": {"notes": ["Every transition is moved up by 0.35 eV, which makes the least direct gap 1.42 eV, as in HSE06. The band gap in HSE06 is 1.10 eV, and without phonons nothing is absorbed between the two.", "The transition across r²SCAN's least direct gap, at a point near k = (0.35, −0.2, 0.2), is forbidden or nearly so: its Kane energy 2|p|²/m is under 0.01 eV. The first transition at that point whose mean Kane energy is 1 eV or more lies 2.00 eV higher.", "Direct absorption that is under 1 per μm, but can still matter in a thick piece, begins at the least direct gap of 1.42 eV.", "Some polarisation reaches 1 per μm at 2.56 eV, and at 2.65 eV all of them do, a spread of 0.09 eV. The first polarisation lies at 53° from c and the last at 14° from b, 89° apart.", "Up to 8 eV, the mean ε₂, smoothed, has a peak of 45 at 4.5 eV.", "Light of 589 nm lies above the direct gap, so the index there is the real part of a complex one, which we haven't tested and which can change fast with the wavelength. The mean index rises by 0.4590 from 656 to 486 nm, for an Abbe number of 6.2, which doesn't count, since the crystal absorbs at or near those wavelengths.", "Sunlight (AM1.5G) offers 44.2 mA/cm² above the band gap of 1.10 eV, of which a film 500 nm thick on a mirror, with no reflection at its front, absorbs 8.6 by direct transitions. With only the radiative loss of a perfect absorber with that gap, a film's efficiency would be 6.0%. With so indirect a gap a real film also absorbs with a phonon's help, as silicon does, and could be far more efficient.", "The remaining notes are on the crystal's structure and ground state.", "At its size, the gap in r²SCAN is typically 20 to 40% too narrow, by our tests, and can be under half the real one."]}, "run_times": {"this_property": ["HSE06 single point with band energies (32 atoms, 18 k-points, bands at 7 k-points): 59 s on 32 vCPUs (AMD EPYC).", "r²SCAN single point with independent-particle optics, 2 runs (32 atoms, 60 k-points): 45 s (1 k-point for the optics, 45 empty bands) and 35 min (126 empty bands) on 16 vCPUs (AMD EPYC).", "Together these used 10 vCPU-hours."]}}